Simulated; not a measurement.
{"formula": "ZrOS", "space_group": "P2_13", "property": "point defect", "of": {"defect": "F on S's site"}, "method": {"name": "r²SCAN supercell at one k-point, searched from several starting structures in PBEsol, corrected for its size, and set against HSE06's band edges", "program": "VASP 6.6.1, with our DFT code for the band edges and the permittivity, and pydefect 0.10.1 for the correction", "known_error": "Twenty donors' levels were 0.15 eV from measured ones on average, but the seven deeper than 0.1 eV were 0.4 off and the worst 1.4; formation energies were 0.5 eV off for Schottky and Frenkel pairs, nearly all in halides, and a like calculation of neutral oxygen vacancies was 0.8 eV off."}, "notes": ["Charges from +1 to −1 were calculated, in a supercell of 48 atoms whose images lie 9.9 Å apart. There, at one mean-value k-point, away from Γ, VASP relaxed eleven defect structures with PBEsol, and then, with r²SCAN, the best at each charge that the defect held. A relaxation stops, often at its first step in the second functional, once it is predicted to gain under 4 meV more in the first or 8 meV in the second, and that gain is counted. One that runs out of steps may have up to 50 meV left. The size correction (after Kumagai and Oba) uses a static permittivity of 16.9.", "The remaining notes are on the crystal's structure and ground state.", "The gap in r²SCAN is typically 20 to 30% too narrow, by our tests."], "caution": "Some of these results are doubtful; see the notes after them.", "values": {"host_band_gap_eV": 3.54, "stable_charges": [1, 0], "transition_levels": [{"charges": "+1/0", "above_valence_band_eV": 3.49, "below_conduction_band_eV": 0.05, "kind": "shallow donor"}], "formation_energy_with_fermi_level_at_valence_band_top_eV": {"+1": -1.73, "0": 1.76}, "formation_energy_with_fermi_level_in_mid_gap_eV": 0.04, "growth_for_these_energies": {"favours_the_defect": "most", "chemical_potentials_from_elements_at_0_K_eV": {"F": -4.56, "S": -1.79}, "in_equilibrium_with": ["solid ZrO₂ from the Materials Project", "solid ZrF₄ from the Materials Project", "solid Zr₂S₃ (structure by analogy)"]}}, "structure": {"cell": {"a": 5.723}, "sites": [["Zr", "4a", 0.3213, 0.3213, 0.3213], ["O", "4a", 0.905, 0.905, 0.905], ["S", "4a", 0.5821, 0.5821, 0.5821]], "relaxed_in": "r²SCAN", "starting_structure": "a measured one from the Crystallography Open Database"}, "ground_state": {"method": "r²SCAN", "program": "our DFT code", "energy_above_hull_meV_per_atom": 0, "magnetic_order": "none"}, "notes_on_the_results": {"notes": ["Aligned by the mean electrostatic potential, HSE06's valence-band top lies 0.42 eV below r²SCAN's, and its conduction-band bottom 0.27 eV above r²SCAN's, whose gap is 2.85 eV with the supercell's settings. Unless it is said below, a deep level stays put while those edges move, so its depth changes by that edge's shift.", "The level (+1/0) is shallow: no deeper state of its electron was found by a search that began in PBEsol, and a hydrogen-like model with a calculated band mass of 1 free-electron masses binds it by roughly 0.048 eV.", "At a charge of +1, it has 3 Zr at 2.16 to 2.88 Å and 5 O at 2.54 to 3.12 Å, where S had 4 Zr at 2.59 to 2.74 Å and 6 O at 2.97 to 3.11 Å (of which 1 Zr is now 3.04 Å away and 1 O is now 3.38 Å away), and lies 0.5 Å off the site.", "At a charge of −1 the extra electrons spread widely from each of the search's usual starting structures that settled in PBEsol, whose conduction band lies too low. So four distorted starting structures were relaxed again at a k-point where that band lies 0.38 eV higher. None gave a settled structure with those electrons localised in the gap. A DX centre isn't ruled out.", "F₂ and O₂ are taken as no richer than at 1000 K and 1 bar, and all else is at 0 K. With the Fermi level less than 1.73 eV above the valence-band top its energy is below zero, so it would form until it had pushed the Fermi level back.", "Only the nearest neighbours are listed, so longer bonds may be left out. HSE06 often makes so wide a gap too narrow, by a few tenths of an eV or, in the widest, by over 2 eV, so levels may lie further from one edge or both than is given, and one just inside the true gap may be missed. The edges' error also passes into the formation energies of charged states, and of those with a shallow or localised carrier.", "The remaining notes are on the crystal's structure and ground state.", "An estimate puts this formula's other structure higher. It rests on a stored DFT result in our DFT code's r²SCAN+rVV10, shifted by a fit to the scale of our DFT code's r²SCAN. Only the shift depends on a structure that a learned potential relaxed."]}, "run_times": {"this_property": ["Our DFT code, r²SCAN single point (12 atoms, 54 k-points): 7 s on 4 vCPUs (AMD EPYC).", "Our DFT code, HSE06 single point with band energies (12 atoms, 54 k-points, bands at 3 k-points): 35 s on 16 vCPUs (AMD EPYC).", "Our DFT code, r²SCAN single point with band energies (12 atoms, 5×5×5 k-mesh, bands at 4 k-points): 8 s on 4 vCPUs (AMD EPYC).", "Our DFT code, r²SCAN DFPT Γ-point phonons, permittivity and Born charges with their ground state (12 atoms, 54 k-points, further k-points of its own for the field's response): 15 s on 16 vCPUs (AMD EPYC).", "pydefect, finite-size charge corrections, 17 runs: 2 to 4 s each on 4 vCPUs (Intel Xeon), summing to 39 s.", "Its runs, timed or not, include those on the perfect crystal, and any on an element, but not those behind its hull of competing phases."]}}